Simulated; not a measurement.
{"series": "HF splitting across the bonds of borophosphosilicate glass with three B and two P to 14 Si", "what_changes": "the bond", "about": "These values are gathered from the members' own records, and the series may have further members that aren't given here. A pair of members is compared in the methods that have both. The methods disagree on it if two put it in opposite orders, each by more than any stated margin, and it's otherwise too close to tell if one is within that margin. Signs are counted likewise. A percentage is null where the mean size is within the margin. Agreement between methods doesn't show that they're right.", "quantities": [{"quantity": "the lowest top over the free gas, in eV", "methods_and_checks": ["Plane-wave PAW DFT in VASP 6.6.1, at Γ, in periodic amorphous cells with no surface, which a learned potential quenched or annealed and DFT relaxed. The learned potential PET-MAD searched the bonds, and r²SCAN+rVV10 repeated a few. The other methods are single points at its structures. A molecule H–Y splits across a bond M–X, to give M–Y and X–H. It reacts, with no second one to help it, and energies have no zero-point term. A top is a path's highest saddle, and its barrier counts from the lowest minimum found before it, inside the film. A lowest value is among the few bonds that DFT repeated, and a typical one is a mean over about three near the potential's median. Energies over the free gas include the strain of making room in a cell of fixed volume, which a surface would spare, and which can outweigh the bonds' own energies in a dense film or for a large molecule. At a metal, Y usually ends among several cations, of which M is only one and needn't be the nearest, so a film's different bonds can give much the same products. In a silicate X may have no second Si, so that the reaction there cuts no bridge between two Si. These reactions missed our thin check against measurements: the lowest energies of reaction were about 1.1 eV (530%) too low, the measured ones lay between our lowest and typical ones, and one of three orders was wrong. In small molecules all four functionals put such tops about 0.2 eV (15%) under CCSD(T)'s, so their agreement doesn't bound the error. A typical value is also unsure by about 0.2 eV (11 to 27%), from the choice of bonds. In films with a metal, a harder search moved values by up to 0.4 eV (about half their size), and a large molecule's typical ones by far more."], "members": [{"member": "B–O", "note": "Of the 7 bonds studied, the molecule splits at another bond first at 1. M and X stay bonded.", "r²SCAN+rVV10": 0.51, "r²SCAN": 0.66, "rev-vdW-DF2": 0.6, "PBE0-D3(BJ)": 0.67}, {"member": "P=O", "note": "M and X stay bonded.", "r²SCAN+rVV10": -0.12, "r²SCAN": 0.06, "rev-vdW-DF2": 0.04, "PBE0-D3(BJ)": 0.08}, {"member": "P–O", "note": "Of the 6 bonds studied, the molecule splits at another bond first at 1. By the potential, the molecule splits at another bond first at 4 of 24 random bonds, so it may have easier ways to react. The path's stretches weren't all joined by saddles' own descents, so it may have a further hump.", "r²SCAN+rVV10": 0.31, "r²SCAN": 0.47, "rev-vdW-DF2": 0.4, "PBE0-D3(BJ)": 0.5}, {"member": "Si–O", "r²SCAN+rVV10": 0.47, "r²SCAN": 0.63, "rev-vdW-DF2": 0.62, "PBE0-D3(BJ)": 0.65}], "agreement": {"margin": 0.1, "all methods": {"on_each_member's_sign": {"agree": 3, "disagree": 0, "too_close_to_tell": 1}, "on_each_pair's_order": {"agree": 5, "disagree": 0, "too_close_to_tell": 1}}, "r²SCAN against r²SCAN+rVV10": {"on_each_member's_sign": {"agree": 3, "disagree": 0, "too_close_to_tell": 1}, "on_each_pair's_order": {"agree": 5, "disagree": 0, "too_close_to_tell": 1}, "mean_difference": 0.163, "mean_absolute_difference_as_percent_of_the_mean_size": 46.1, "mean_absolute_difference_in_changes_between_members_as_percent_of_their_mean_size": 4.4}, "rev-vdW-DF2 against r²SCAN+rVV10": {"on_each_member's_sign": {"agree": 3, "disagree": 0, "too_close_to_tell": 1}, "on_each_pair's_order": {"agree": 5, "disagree": 0, "too_close_to_tell": 1}, "mean_difference": 0.122, "mean_absolute_difference_as_percent_of_the_mean_size": 34.8, "mean_absolute_difference_in_changes_between_members_as_percent_of_their_mean_size": 13.2}, "PBE0-D3(BJ) against r²SCAN+rVV10": {"on_each_member's_sign": {"agree": 3, "disagree": 0, "too_close_to_tell": 1}, "on_each_pair's_order": {"agree": 5, "disagree": 0, "too_close_to_tell": 1}, "mean_difference": 0.183, "mean_absolute_difference_as_percent_of_the_mean_size": 51.8, "mean_absolute_difference_in_changes_between_members_as_percent_of_their_mean_size": 6.3}}}, {"quantity": "the barrier at the bond with the lowest top, in eV", "methods_and_checks": ["Plane-wave PAW DFT in VASP 6.6.1, at Γ, in periodic amorphous cells with no surface, which a learned potential quenched or annealed and DFT relaxed. The learned potential PET-MAD searched the bonds, and r²SCAN+rVV10 repeated a few. The other methods are single points at its structures. A molecule H–Y splits across a bond M–X, to give M–Y and X–H. It reacts, with no second one to help it, and energies have no zero-point term. A top is a path's highest saddle, and its barrier counts from the lowest minimum found before it, inside the film. A lowest value is among the few bonds that DFT repeated, and a typical one is a mean over about three near the potential's median. Energies over the free gas include the strain of making room in a cell of fixed volume, which a surface would spare, and which can outweigh the bonds' own energies in a dense film or for a large molecule. At a metal, Y usually ends among several cations, of which M is only one and needn't be the nearest, so a film's different bonds can give much the same products. In a silicate X may have no second Si, so that the reaction there cuts no bridge between two Si. These reactions missed our thin check against measurements: the lowest energies of reaction were about 1.1 eV (530%) too low, the measured ones lay between our lowest and typical ones, and one of three orders was wrong. In small molecules all four functionals put such tops about 0.2 eV (15%) under CCSD(T)'s, so their agreement doesn't bound the error. A typical value is also unsure by about 0.2 eV (11 to 27%), from the choice of bonds. In films with a metal, a harder search moved values by up to 0.4 eV (about half their size), and a large molecule's typical ones by far more."], "members": [{"member": "B–O", "note": "Of the 7 bonds studied, the molecule splits at another bond first at 1. M and X stay bonded.", "r²SCAN+rVV10": 1.01, "r²SCAN": 1.0, "rev-vdW-DF2": 0.95, "PBE0-D3(BJ)": 1.0}, {"member": "P=O", "note": "M and X stay bonded.", "r²SCAN+rVV10": 0.44, "r²SCAN": 0.45, "rev-vdW-DF2": 0.37, "PBE0-D3(BJ)": 0.46}, {"member": "P–O", "note": "Of the 6 bonds studied, the molecule splits at another bond first at 1. By the potential, the molecule splits at another bond first at 4 of 24 random bonds, so it may have easier ways to react. The path's stretches weren't all joined by saddles' own descents, so it may have a further hump.", "r²SCAN+rVV10": 1.01, "r²SCAN": 1.02, "rev-vdW-DF2": 0.99, "PBE0-D3(BJ)": 1.1}, {"member": "Si–O", "r²SCAN+rVV10": 0.89, "r²SCAN": 0.89, "rev-vdW-DF2": 0.86, "PBE0-D3(BJ)": 0.91}], "agreement": {"margin": 0.1, "all methods": {"on_each_member's_sign": {"agree": 4, "disagree": 0}, "on_each_pair's_order": {"agree": 4, "disagree": 0, "too_close_to_tell": 2}}, "r²SCAN against r²SCAN+rVV10": {"on_each_member's_sign": {"agree": 4, "disagree": 0}, "on_each_pair's_order": {"agree": 5, "disagree": 0, "too_close_to_tell": 1}, "mean_difference": 0.0025, "mean_absolute_difference_as_percent_of_the_mean_size": 0.9, "mean_absolute_difference_in_changes_between_members_as_percent_of_their_mean_size": 3.8}, "rev-vdW-DF2 against r²SCAN+rVV10": {"on_each_member's_sign": {"agree": 4, "disagree": 0}, "on_each_pair's_order": {"agree": 4, "disagree": 0, "too_close_to_tell": 2}, "mean_difference": -0.045, "mean_absolute_difference_as_percent_of_the_mean_size": 5.4, "mean_absolute_difference_in_changes_between_members_as_percent_of_their_mean_size": 9.8}, "PBE0-D3(BJ) against r²SCAN+rVV10": {"on_each_member's_sign": {"agree": 4, "disagree": 0}, "on_each_pair's_order": {"agree": 4, "disagree": 0, "too_close_to_tell": 2}, "mean_difference": 0.03, "mean_absolute_difference_as_percent_of_the_mean_size": 4.2, "mean_absolute_difference_in_changes_between_members_as_percent_of_their_mean_size": 16.4}}}, {"quantity": "the lowest energy of reaction, in eV", "methods_and_checks": ["Plane-wave PAW DFT in VASP 6.6.1, at Γ, in periodic amorphous cells with no surface, which a learned potential quenched or annealed and DFT relaxed. The learned potential PET-MAD searched the bonds, and r²SCAN+rVV10 repeated a few. The other methods are single points at its structures. A molecule H–Y splits across a bond M–X, to give M–Y and X–H. It reacts, with no second one to help it, and energies have no zero-point term. A top is a path's highest saddle, and its barrier counts from the lowest minimum found before it, inside the film. A lowest value is among the few bonds that DFT repeated, and a typical one is a mean over about three near the potential's median. Energies over the free gas include the strain of making room in a cell of fixed volume, which a surface would spare, and which can outweigh the bonds' own energies in a dense film or for a large molecule. At a metal, Y usually ends among several cations, of which M is only one and needn't be the nearest, so a film's different bonds can give much the same products. In a silicate X may have no second Si, so that the reaction there cuts no bridge between two Si. These reactions missed our thin check against measurements: the lowest energies of reaction were about 1.1 eV (530%) too low, the measured ones lay between our lowest and typical ones, and one of three orders was wrong. In small molecules all four functionals put such tops about 0.2 eV (15%) under CCSD(T)'s, so their agreement doesn't bound the error. A typical value is also unsure by about 0.2 eV (11 to 27%), from the choice of bonds. In films with a metal, a harder search moved values by up to 0.4 eV (about half their size), and a large molecule's typical ones by far more."], "members": [{"member": "B–O", "note": "M and X stay bonded.", "r²SCAN+rVV10": -1.16, "r²SCAN": -1.0, "rev-vdW-DF2": -1.05, "PBE0-D3(BJ)": -1.04}, {"member": "P=O", "note": "M and X stay bonded.", "r²SCAN+rVV10": -0.61, "r²SCAN": -0.43, "rev-vdW-DF2": -0.4, "PBE0-D3(BJ)": -0.46}, {"member": "P–O", "r²SCAN+rVV10": -0.87, "r²SCAN": -0.69, "rev-vdW-DF2": -0.63, "PBE0-D3(BJ)": -0.68}, {"member": "Si–O", "r²SCAN+rVV10": -0.76, "r²SCAN": -0.62, "rev-vdW-DF2": -0.63, "PBE0-D3(BJ)": -0.6}], "agreement": {"margin": 0.1, "all methods": {"on_each_member's_sign": {"agree": 4, "disagree": 0}, "on_each_pair's_order": {"agree": 5, "disagree": 0, "too_close_to_tell": 1}}, "r²SCAN against r²SCAN+rVV10": {"on_each_member's_sign": {"agree": 4, "disagree": 0}, "on_each_pair's_order": {"agree": 5, "disagree": 0, "too_close_to_tell": 1}, "mean_difference": 0.165, "mean_absolute_difference_as_percent_of_the_mean_size": 19.4, "mean_absolute_difference_in_changes_between_members_as_percent_of_their_mean_size": 8.0}, "rev-vdW-DF2 against r²SCAN+rVV10": {"on_each_member's_sign": {"agree": 4, "disagree": 0}, "on_each_pair's_order": {"agree": 5, "disagree": 0, "too_close_to_tell": 1}, "mean_difference": 0.172, "mean_absolute_difference_as_percent_of_the_mean_size": 20.3, "mean_absolute_difference_in_changes_between_members_as_percent_of_their_mean_size": 26.7}, "PBE0-D3(BJ) against r²SCAN+rVV10": {"on_each_member's_sign": {"agree": 4, "disagree": 0}, "on_each_pair's_order": {"agree": 5, "disagree": 0, "too_close_to_tell": 1}, "mean_difference": 0.155, "mean_absolute_difference_as_percent_of_the_mean_size": 18.2, "mean_absolute_difference_in_changes_between_members_as_percent_of_their_mean_size": 12.5}}}, {"quantity": "a typical top over the free gas, in eV", "methods_and_checks": ["Plane-wave PAW DFT in VASP 6.6.1, at Γ, in periodic amorphous cells with no surface, which a learned potential quenched or annealed and DFT relaxed. The learned potential PET-MAD searched the bonds, and r²SCAN+rVV10 repeated a few. The other methods are single points at its structures. A molecule H–Y splits across a bond M–X, to give M–Y and X–H. It reacts, with no second one to help it, and energies have no zero-point term. A top is a path's highest saddle, and its barrier counts from the lowest minimum found before it, inside the film. A lowest value is among the few bonds that DFT repeated, and a typical one is a mean over about three near the potential's median. Energies over the free gas include the strain of making room in a cell of fixed volume, which a surface would spare, and which can outweigh the bonds' own energies in a dense film or for a large molecule. At a metal, Y usually ends among several cations, of which M is only one and needn't be the nearest, so a film's different bonds can give much the same products. In a silicate X may have no second Si, so that the reaction there cuts no bridge between two Si. These reactions missed our thin check against measurements: the lowest energies of reaction were about 1.1 eV (530%) too low, the measured ones lay between our lowest and typical ones, and one of three orders was wrong. In small molecules all four functionals put such tops about 0.2 eV (15%) under CCSD(T)'s, so their agreement doesn't bound the error. A typical value is also unsure by about 0.2 eV (11 to 27%), from the choice of bonds. In films with a metal, a harder search moved values by up to 0.4 eV (about half their size), and a large molecule's typical ones by far more."], "members": [{"member": "B–O", "note": "It's over 3 bonds. M and X stay bonded at 2 of them.", "r²SCAN+rVV10": 0.8, "r²SCAN": 0.95, "rev-vdW-DF2": 0.84, "PBE0-D3(BJ)": 0.96}, {"member": "P=O", "note": "It's over 3 bonds. M and X stay bonded at 3 of them.", "r²SCAN+rVV10": 0.25, "r²SCAN": 0.4, "rev-vdW-DF2": 0.33, "PBE0-D3(BJ)": 0.43}, {"member": "P–O", "note": "It's over 3 bonds. A doubt at one of them: The path's stretches weren't all joined by saddles' own descents, so it may have a further hump. A doubt at one of them: The path's stretches weren't all joined by saddles' own descents, so it may have a further hump. A doubt at one of them: The path's stretches weren't all joined by saddles' own descents, so it may have a further hump.", "r²SCAN+rVV10": 0.81, "r²SCAN": 0.97, "rev-vdW-DF2": 0.86, "PBE0-D3(BJ)": 1.01}, {"member": "Si–O", "note": "It's over 3 bonds.", "r²SCAN+rVV10": 0.91, "r²SCAN": 1.07, "rev-vdW-DF2": 1.0, "PBE0-D3(BJ)": 1.07}], "agreement": {"margin": 0.1, "all methods": {"on_each_member's_sign": {"agree": 4, "disagree": 0}, "on_each_pair's_order": {"agree": 4, "disagree": 0, "too_close_to_tell": 2}}, "r²SCAN against r²SCAN+rVV10": {"on_each_member's_sign": {"agree": 4, "disagree": 0}, "on_each_pair's_order": {"agree": 4, "disagree": 0, "too_close_to_tell": 2}, "mean_difference": 0.155, "mean_absolute_difference_as_percent_of_the_mean_size": 22.4, "mean_absolute_difference_in_changes_between_members_as_percent_of_their_mean_size": 2.0}, "rev-vdW-DF2 against r²SCAN+rVV10": {"on_each_member's_sign": {"agree": 4, "disagree": 0}, "on_each_pair's_order": {"agree": 4, "disagree": 0, "too_close_to_tell": 2}, "mean_difference": 0.065, "mean_absolute_difference_as_percent_of_the_mean_size": 9.4, "mean_absolute_difference_in_changes_between_members_as_percent_of_their_mean_size": 9.0}, "PBE0-D3(BJ) against r²SCAN+rVV10": {"on_each_member's_sign": {"agree": 4, "disagree": 0}, "on_each_pair's_order": {"agree": 4, "disagree": 0, "too_close_to_tell": 2}, "mean_difference": 0.175, "mean_absolute_difference_as_percent_of_the_mean_size": 25.3, "mean_absolute_difference_in_changes_between_members_as_percent_of_their_mean_size": 7.0}}}, {"quantity": "a typical barrier, in eV", "methods_and_checks": ["Plane-wave PAW DFT in VASP 6.6.1, at Γ, in periodic amorphous cells with no surface, which a learned potential quenched or annealed and DFT relaxed. The learned potential PET-MAD searched the bonds, and r²SCAN+rVV10 repeated a few. The other methods are single points at its structures. A molecule H–Y splits across a bond M–X, to give M–Y and X–H. It reacts, with no second one to help it, and energies have no zero-point term. A top is a path's highest saddle, and its barrier counts from the lowest minimum found before it, inside the film. A lowest value is among the few bonds that DFT repeated, and a typical one is a mean over about three near the potential's median. Energies over the free gas include the strain of making room in a cell of fixed volume, which a surface would spare, and which can outweigh the bonds' own energies in a dense film or for a large molecule. At a metal, Y usually ends among several cations, of which M is only one and needn't be the nearest, so a film's different bonds can give much the same products. In a silicate X may have no second Si, so that the reaction there cuts no bridge between two Si. These reactions missed our thin check against measurements: the lowest energies of reaction were about 1.1 eV (530%) too low, the measured ones lay between our lowest and typical ones, and one of three orders was wrong. In small molecules all four functionals put such tops about 0.2 eV (15%) under CCSD(T)'s, so their agreement doesn't bound the error. A typical value is also unsure by about 0.2 eV (11 to 27%), from the choice of bonds. In films with a metal, a harder search moved values by up to 0.4 eV (about half their size), and a large molecule's typical ones by far more."], "members": [{"member": "B–O", "note": "It's over 3 bonds. M and X stay bonded at 2 of them.", "r²SCAN+rVV10": 1.34, "r²SCAN": 1.36, "rev-vdW-DF2": 1.29, "PBE0-D3(BJ)": 1.4}, {"member": "P=O", "note": "It's over 3 bonds. M and X stay bonded at 3 of them.", "r²SCAN+rVV10": 0.98, "r²SCAN": 0.99, "rev-vdW-DF2": 0.94, "PBE0-D3(BJ)": 1.05}, {"member": "P–O", "note": "It's over 3 bonds. A doubt at one of them: The path's stretches weren't all joined by saddles' own descents, so it may have a further hump. A doubt at one of them: The path's stretches weren't all joined by saddles' own descents, so it may have a further hump. A doubt at one of them: The path's stretches weren't all joined by saddles' own descents, so it may have a further hump.", "r²SCAN+rVV10": 1.48, "r²SCAN": 1.48, "rev-vdW-DF2": 1.39, "PBE0-D3(BJ)": 1.53}, {"member": "Si–O", "note": "It's over 3 bonds.", "r²SCAN+rVV10": 1.27, "r²SCAN": 1.28, "rev-vdW-DF2": 1.23, "PBE0-D3(BJ)": 1.31}], "agreement": {"margin": 0.1, "all methods": {"on_each_member's_sign": {"agree": 4, "disagree": 0}, "on_each_pair's_order": {"agree": 4, "disagree": 0, "too_close_to_tell": 2}}, "r²SCAN against r²SCAN+rVV10": {"on_each_member's_sign": {"agree": 4, "disagree": 0}, "on_each_pair's_order": {"agree": 5, "disagree": 0, "too_close_to_tell": 1}, "mean_difference": 0.01, "mean_absolute_difference_as_percent_of_the_mean_size": 0.8, "mean_absolute_difference_in_changes_between_members_as_percent_of_their_mean_size": 3.8}, "rev-vdW-DF2 against r²SCAN+rVV10": {"on_each_member's_sign": {"agree": 4, "disagree": 0}, "on_each_pair's_order": {"agree": 4, "disagree": 0, "too_close_to_tell": 2}, "mean_difference": -0.055, "mean_absolute_difference_as_percent_of_the_mean_size": 4.3, "mean_absolute_difference_in_changes_between_members_as_percent_of_their_mean_size": 10.2}, "PBE0-D3(BJ) against r²SCAN+rVV10": {"on_each_member's_sign": {"agree": 4, "disagree": 0}, "on_each_pair's_order": {"agree": 5, "disagree": 0, "too_close_to_tell": 1}, "mean_difference": 0.055, "mean_absolute_difference_as_percent_of_the_mean_size": 4.3, "mean_absolute_difference_in_changes_between_members_as_percent_of_their_mean_size": 6.4}}}, {"quantity": "a typical energy of reaction, in eV", "methods_and_checks": ["Plane-wave PAW DFT in VASP 6.6.1, at Γ, in periodic amorphous cells with no surface, which a learned potential quenched or annealed and DFT relaxed. The learned potential PET-MAD searched the bonds, and r²SCAN+rVV10 repeated a few. The other methods are single points at its structures. A molecule H–Y splits across a bond M–X, to give M–Y and X–H. It reacts, with no second one to help it, and energies have no zero-point term. A top is a path's highest saddle, and its barrier counts from the lowest minimum found before it, inside the film. A lowest value is among the few bonds that DFT repeated, and a typical one is a mean over about three near the potential's median. Energies over the free gas include the strain of making room in a cell of fixed volume, which a surface would spare, and which can outweigh the bonds' own energies in a dense film or for a large molecule. At a metal, Y usually ends among several cations, of which M is only one and needn't be the nearest, so a film's different bonds can give much the same products. In a silicate X may have no second Si, so that the reaction there cuts no bridge between two Si. These reactions missed our thin check against measurements: the lowest energies of reaction were about 1.1 eV (530%) too low, the measured ones lay between our lowest and typical ones, and one of three orders was wrong. In small molecules all four functionals put such tops about 0.2 eV (15%) under CCSD(T)'s, so their agreement doesn't bound the error. A typical value is also unsure by about 0.2 eV (11 to 27%), from the choice of bonds. In films with a metal, a harder search moved values by up to 0.4 eV (about half their size), and a large molecule's typical ones by far more."], "members": [{"member": "B–O", "note": "It's over 3 bonds. M and X stay bonded at 2 of them.", "r²SCAN+rVV10": -0.36, "r²SCAN": -0.21, "rev-vdW-DF2": -0.24, "PBE0-D3(BJ)": -0.21}, {"member": "P=O", "note": "It's over 3 bonds. M and X stay bonded at 3 of them.", "r²SCAN+rVV10": -0.25, "r²SCAN": -0.11, "rev-vdW-DF2": -0.15, "PBE0-D3(BJ)": -0.12}, {"member": "P–O", "note": "It's over 3 bonds.", "r²SCAN+rVV10": -0.25, "r²SCAN": -0.11, "rev-vdW-DF2": -0.08, "PBE0-D3(BJ)": -0.11}, {"member": "Si–O", "note": "It's over 3 bonds.", "r²SCAN+rVV10": -0.09, "r²SCAN": 0.08, "rev-vdW-DF2": 0.04, "PBE0-D3(BJ)": 0.09}], "agreement": {"margin": 0.1, "all methods": {"on_each_member's_sign": {"agree": 2, "disagree": 0, "too_close_to_tell": 2}, "on_each_pair's_order": {"agree": 3, "disagree": 0, "too_close_to_tell": 3}}, "r²SCAN against r²SCAN+rVV10": {"on_each_member's_sign": {"agree": 3, "disagree": 0, "too_close_to_tell": 1}, "on_each_pair's_order": {"agree": 3, "disagree": 0, "too_close_to_tell": 3}, "mean_difference": 0.15, "mean_absolute_difference_as_percent_of_the_mean_size": 63.2, "mean_absolute_difference_in_changes_between_members_as_percent_of_their_mean_size": 12.3}, "rev-vdW-DF2 against r²SCAN+rVV10": {"on_each_member's_sign": {"agree": 2, "disagree": 0, "too_close_to_tell": 2}, "on_each_pair's_order": {"agree": 4, "disagree": 0, "too_close_to_tell": 2}, "mean_difference": 0.13, "mean_absolute_difference_as_percent_of_the_mean_size": 54.7, "mean_absolute_difference_in_changes_between_members_as_percent_of_their_mean_size": 27.2}, "PBE0-D3(BJ) against r²SCAN+rVV10": {"on_each_member's_sign": {"agree": 3, "disagree": 0, "too_close_to_tell": 1}, "on_each_pair's_order": {"agree": 3, "disagree": 0, "too_close_to_tell": 3}, "mean_difference": 0.15, "mean_absolute_difference_as_percent_of_the_mean_size": 63.2, "mean_absolute_difference_in_changes_between_members_as_percent_of_their_mean_size": 19.8}}}]}